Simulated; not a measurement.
{"formula": "TlPuO3", "space_group": "Fd-3m", "property": "relaxed structure and formation energy", "method": {"name": "r²SCAN", "program": "dft", "known_error": "On compounds of Pa to Cm in our tests, with or without rVV10, it missed over 50 measured formation enthalpies by 0.07 to 0.08 eV per atom and 147 volumes by 2.2% on average."}, "notes": ["A learned potential took the relaxation's first steps, and DFT finished it. No distortion of lower symmetry was looked for, except any that an order of spins or orbitals brings, so the crystal may be unstable against one.", "The values with spin–orbit coupling rest on a further run, with no atom moved and the spins started along c. All the others leave it out. With Pa to Cm we haven't tested the coupling's effect on the formation energy against measurement, and it can differ much between functionals and between programs.", "The hull is built from a list of measured and predicted phases of these elements, in the same method. Most of those were relaxed by a learned potential and then loosely by DFT, which in a few left the potential's cell as it was.", "In our tests the cohesive energies of Th to Cm missed by up to 1 eV per atom.", "Without spin–orbit coupling, which lowers free atoms of Tl, Pb, Bi and Po, the cohesive energy is too high.", "The density takes Pu's mass number as 244.", "The formation energy is relative to hcp Tl, distorted δ-Pu (not its usual form, antiferromagnetic in r²SCAN, unlike the real metal) and O₂ molecules.", "A partly filled 5f shell has several states in r²SCAN, and a calculation can end in one that is up to 0.1 eV per atom above the lowest, with another gap and another ranking of the magnetic orders.", "The moments on plutonium are the spins alone, without the orbital moment, which opposes the spin and is usually as large or larger. The real moments on plutonium, and their order, may be quite different, or they may vanish.", "Plutonium has no stable isotope, so this crystal is radioactive.", "With spin–orbit coupling a gap in r²SCAN is usually too narrow, so it needn't be nearer the real one than the gap without.", "r²SCAN can choose the wrong magnetic order, or give one to a crystal that really has none."], "values": {"formation_energy_eV_per_atom": -2.334, "energy_above_hull_meV_per_atom": 115, "cohesive_energy_eV_per_atom": 5.1, "band_gap_eV": 0.11, "gap_is_direct": true, "least_direct_gap_eV": 0.11, "density_g_per_cm3": 9.24, "volume_Å3_per_atom": 17.84, "magnetic_order": "ferromagnetic", "kind_of_order_is_decided_in_this_method": true, "net_moment_μB_per_formula_unit": 3.0, "formation_energy_with_spin_orbit_eV_per_atom": -2.365, "band_gap_with_spin_orbit_eV": 0.0, "dimensions_of_bonding": 3, "is_polar": false, "nearest_neighbours_Å": {"Pu–O": 2.14, "Tl–O": 2.84}, "neighbours": {"Tl": "6 O at 2.84 Å", "Pu": "6 O at 2.14 Å [PuO₆ octahedron]", "O": "2 Pu at 2.14 Å (137° apart) and 2 Tl at 2.84 Å"}, "shortest_distances_of_other_pairs_Å": {"Tl–Tl": 3.98, "Tl–Pu": 3.98, "Pu–Pu": 3.98}, "lowest_mixture_of_other_formulas": [{"formula": "PuO2", "space_group": "Fm-3m", "share_of_atoms": 0.6, "formation_energy_eV_per_atom": -3.581, "structure_is_from": "the Materials Project"}, {"formula": "Tl4O3", "space_group": "P2_1/m", "share_of_atoms": 0.233, "formation_energy_eV_per_atom": -0.727, "structure_is_from": "the Materials Project"}, {"formula": "Tl2O3", "space_group": "Ia-3", "share_of_atoms": 0.167, "formation_energy_eV_per_atom": -0.783, "structure_is_from": "the Materials Project"}], "energy_above_that_mixture_meV_per_atom": 115}, "structure": {"origin_choice": 2, "cell": {"a": 11.259}, "sites": [["Tl", "16c", 0, 0, 0], ["Pu", "16d", 0.5, 0.5, 0.5], ["O", "48f", 0.4305, 0.125, 0.125]], "relaxed_in": "r²SCAN", "before_relaxation": {"source": "a calculated one from the Alexandria database", "space_group": "Fd-3m", "origin_choice": 2, "cell": {"a": 11.335}, "sites": [["Tl", "16c", 0, 0, 0], ["Pu", "16d", 0.5, 0.5, 0.5], ["O", "48f", 0.4337, 0.125, 0.125]]}}, "notes_on_the_results": {"notes": ["Through its 6 O, Tl shares edges with 6 Pu, and corners with 6 Tl (Tl–O–Tl 89°). Through its 6 O, Pu shares edges with 6 Tl, and corners with 6 Pu (Pu–O–Pu 137°).", "Another structure of this formula, one from the Materials Project in space group P4/mbm, lies 8 meV per atom below the crystal. That structure has a formation energy of −2.341 eV per atom and 16.2 Å³ per atom, and is listed with 10 atoms in its primitive cell. On its own mesh of k-points, that structure's gap is 0.3 eV in r²SCAN (a full calculation may find another magnetic order, and a gap that differs by about 1 eV).", "The band gap is direct, at Γ. Both edges of the gap belong to the majority spin. r²SCAN puts the filled 5f levels of plutonium too high and the empty ones too low, so the real gap may be much wider than r²SCAN's, as it was by 1.5 to 2 eV in our tests of three dioxides.", "With spin–orbit coupling any gap is at most 0.01 eV."]}, "run_times": {"relaxation_and_ground_state": ["The learned potential PET-OMat, first guess at the structure, which DFT may not use (20 atoms): 14 s on 4 vCPUs (Intel Xeon).", "r²SCAN single point, 4 runs (20 atoms): from 7 s (4×4×4 k-mesh, light settings) to 30 s (128 k-points, spin-polarised) on 4 vCPUs (AMD EPYC), summing to 67 s.", "r²SCAN single point, 9 runs (spin-polarised): from 19 s to 64 s (both of those: 20 atoms, 4×4×4 k-mesh, light settings) on 16 vCPUs, summing to 6.3 min.", "r²SCAN relaxation, 5 runs (spin-polarised): from 16 s (20 atoms, 5×5×5 k-mesh, 2 steps) to 6.6 min (40 atoms, 32 k-points, 19 steps) on 16 vCPUs (AMD EPYC), summing to 11 min.", "r²SCAN single point with band energies, 2 runs (20 atoms, spin-polarised): 12 s (4×4×4 k-mesh, bands at 9 k-points) and 40 s (128 k-points, bands at 32 k-points) on 16 vCPUs.", "r²SCAN single point with band energies (20 atoms, 128 k-points, bands at 2 k-points, spin-polarised): 27 s on 4 vCPUs (AMD EPYC).", "r²SCAN+SOC single point with band energies (20 atoms, 4×4×4 k-mesh, bands at 9 k-points): 1.7 min on 16 vCPUs (AMD EPYC).", "Together these used 5.5 vCPU-hours."]}}